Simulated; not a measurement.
{"material": "amorphous Al₀.₇Ta₀.₃O₁.₈ on SiGe₃", "family": "amorphous insulators on silicon, germanium and other cubic channels", "design": {"channel": "SiGe3", "host": "Al", "guest": "Ta", "share": 0.3, "nitrogen": 0}, "what": "one periodic stack of amorphous Al₀.₇Ta₀.₃O₁.₈ and SiGe₃(001), with two interfaces", "formula": "Al35Ta15Ge64O106Si24", "method": "A stack is periodic, with two abrupt interfaces on SiGe₃(001), and has no native oxide, interlayer, hydrogen or fixed charge. The insulator has just enough extra anions to take the electrons of the faces' cut bonds. The channel is an unstrained, ordered cell of eight atoms, and not a random alloy. The insulator was melted and quenched between the faces by the learned potential PET-MAD, with every mass set to 25 u, under restraints that keep the channel whole, its back bonds free of anions, the anions apart and the film unpolarised. Then r²SCAN relaxed it for up to about eight steps at one k-point, with the channel's inner planes held, and lined up the two sides by the potentials at their atoms. The insulator's edges are medians over 6 cells of the glass alone, which PET-MAD quenched and r²SCAN relaxed. They are from PBE0 with 1/ε∞ of exact exchange, in one snapshot of PET-MAD's zero-point and 300 K vibrations. The channel's edges are HSE06's at r²SCAN's lattice, with the valence edge raised as spin–orbit coupling raises r²SCAN's. The code is our DFT code, but for the channel's lattice and spin–orbit shift and the glass's ε∞, which are VASP's.", "check_against_measurements": {"summary": "This method failed its check, against internal photoemission from one group on 12 channels and photoemission from seven groups on silicon. Between channels, a change in the insulator's conduction edge over the channel's valence edge was 0.68 eV off (root mean square), where 0.5 was allowed and predicting no change gives 0.70. A change of insulator was 0.69 eV off for electrons, against 0.64, and 0.87 for holes, against 0.92. Without silica, both were about twice as far off as predicting no change. Against internal photoemission, the conduction edges of insulators other than silica lay 0.5 eV too low on silicon, on average, and 0.5 eV too high on germanium. Barriers for holes were 0.7 eV too high on average, and Al₂O₃'s and HfO₂'s on silicon 0.9 to 2.3 eV too high. Nine of the alloy channels weren't compared, SiGe among them. The channel's gap, which the barrier for electrons subtracts, is unchecked, as are the density, the permittivity and the bonds.", "properties": {}}, "caveats": ["The potential feels no long-range field, and it sets where the ions near the interface end up, and so the interface's dipole. Melting eight pairs again in r²SCAN moved their mean barriers by up to 0.7 eV, and the standard errors leave that out.", "A stack has a gap if r²SCAN gives it over 0.3 eV at its one k-point. The others are averaged in, and the mean is unsound if they are the majority.", "By our own rule, a cell is partly crystallised if its cations' strongest Bragg peak is over half a perfect crystal's. Glassy ones have 0.15 to 0.4 of it, and some lie between.", "The hybrid's gaps of these glasses can miss those of real films by about 2 eV either way. Silica's is 9.9 eV against a measured 8.9 (Afanas'ev and Stesmans, 2000)."], "this_stack": {"electron_barrier_ev": 3.146, "hole_barrier_ev": 2.68, "r2scan_gap_at_one_k_point_ev": 0.448}, "mean_of_all_stacks": {"electron_barrier_ev": 2.256, "hole_barrier_ev": 3.57, "percent_with_a_gap": 90.0}, "partly_crystallised": false, "strongest_bragg_peak_of_the_cations": 0.257, "mean_atom_of_the_channel_faces": {"bonds_to_insulator_anions": 1.938, "bonds_to_insulator_cations": 0.0, "bonds_along_the_face": 0.0, "share_with_under_four_bonds": 0.062}, "largest_force_left_ev_angstrom": 0.287, "quench_ps": 13.8, "structure_from_learned_potential": {"lattice_angstrom": [[11.229, 0.0, 0.0], [0.0, 11.229, 0.0], [0.0, 0.0, 33.192]], "sites_fractional": [["Ge", 0.0405, 0.0474, 0.4155], ["Ge", 0.2569, 0.265, 0.4128], ["Ge", 0.0384, 0.5254, 0.426], ["Ge", 0.2503, 0.7645, 0.4354], ["Ge", 0.5334, 0.029, 0.4261], ["Ge", 0.7274, 0.2613, 0.4195], ["Ge", 0.4592, 0.484, 0.4238], ["Ge", 0.7639, 0.7706, 0.4176], ["Ge", 0.3823, 0.1198, 0.3801], ["Ge", 0.3546, 0.6354, 0.3826], ["Ge", 0.8727, 0.1404, 0.3807], ["Ge", 0.8813, 0.6226, 0.3819], ["Si", 0.1332, 0.3952, 0.3754], ["Si", 0.1395, 0.8803, 0.381], ["Si", 0.6107, 0.3886, 0.378], ["Si", 0.6257, 0.8857, 0.3791], ["Si", 0.2545, 1.0, 0.3383], ["Si", 0.2562, 0.5092, 0.3356], ["Si", 0.7535, 0.0048, 0.3391], ["Si", 0.75, 0.5013, 0.3398], ["Ge", 0.0036, 0.2607, 0.3386], ["Ge", 0.0052, 0.7557, 0.3402], ["Ge", 0.501, 0.2518, 0.3377], ["Ge", 0.4979, 0.7518, 0.3411], ["Ge", 0.1264, 0.1236, 0.296], ["Ge", 0.3736, 0.3764, 0.296], ["Ge", 0.1264, 0.6236, 0.296], ["Ge", 0.3736, 0.8764, 0.296], ["Ge", 0.6264, 0.1236, 0.296], ["Ge", 0.8736, 0.3764, 0.296], ["Ge", 0.6264, 0.6236, 0.296], ["Ge", 0.8736, 0.8764, 0.296], ["Ge", 0.0014, 0.9986, 0.2528], ["Ge", 0.2486, 0.2514, 0.2528], ["Ge", 0.0014, 0.4986, 0.2528], ["Ge", 0.2486, 0.7514, 0.2528], ["Ge", 0.5014, 0.9986, 0.2528], ["Ge", 0.7486, 0.2514, 0.2528], ["Ge", 0.5014, 0.4986, 0.2528], ["Ge", 0.7486, 0.7514, 0.2528], ["Ge", 0.3736, 0.1236, 0.2105], ["Ge", 0.3736, 0.6236, 0.2105], ["Ge", 0.8736, 0.1236, 0.2105], ["Ge", 0.8736, 0.6236, 0.2105], ["Si", 0.1264, 0.3764, 0.2105], ["Si", 0.1264, 0.8764, 0.2105], ["Si", 0.6264, 0.3764, 0.2105], ["Si", 0.6264, 0.8764, 0.2105], ["Si", 0.2486, 0.9986, 0.1692], ["Si", 0.2486, 0.4986, 0.1692], ["Si", 0.7486, 0.9986, 0.1692], ["Si", 0.7486, 0.4986, 0.1692], ["Ge", 0.0014, 0.2514, 0.1691], ["Ge", 0.0014, 0.7514, 0.1691], ["Ge", 0.5014, 0.2514, 0.1691], ["Ge", 0.5014, 0.7514, 0.1691], ["Ge", 0.1264, 0.1236, 0.1269], ["Ge", 0.3736, 0.3764, 0.1269], ["Ge", 0.1264, 0.6236, 0.1269], ["Ge", 0.3736, 0.8764, 0.1269], ["Ge", 0.6264, 0.1236, 0.1269], ["Ge", 0.8736, 0.3764, 0.1269], ["Ge", 0.6264, 0.6236, 0.1269], ["Ge", 0.8736, 0.8764, 0.1269], ["Ge", 0.009, 0.9957, 0.0833], ["Ge", 0.2495, 0.2476, 0.0842], ["Ge", 0.0018, 0.5003, 0.0851], ["Ge", 0.2499, 0.749, 0.0852], ["Ge", 0.5102, 0.9939, 0.0826], ["Ge", 0.7513, 0.246, 0.0814], ["Ge", 0.5094, 0.4935, 0.0821], ["Ge", 0.7491, 0.7489, 0.0814], ["Ge", 0.373, 0.1129, 0.0436], ["Ge", 0.378, 0.6269, 0.0457], ["Ge", 0.8865, 0.1198, 0.041], ["Ge", 0.8728, 0.6109, 0.0403], ["Si", 0.1306, 0.3836, 0.0453], ["Si", 0.1371, 0.8718, 0.0412], ["Si", 0.6338, 0.3701, 0.036], ["Si", 0.6345, 0.8752, 0.0365], ["Si", 0.2837, 0.9653, 0.0001], ["Si", 0.2681, 0.4928, 0.0062], ["Si", 0.7933, 0.973, 0.9998], ["Si", 0.7857, 0.4639, 0.996], ["Ge", 0.0065, 0.2675, 0.0015], ["Ge", 0.9972, 0.7536, 0.0007], ["Ge", 0.4623, 0.2671, 0.0008], ["Ge", 0.4861, 0.754, 1.0], ["Ta", 0.1623, 0.723, 0.7286], ["O", 0.8384, 0.201, 0.7819], ["O", 0.225, 0.7156, 0.5284], ["Al", 0.5799, 0.1969, 0.5614], ["O", 0.7693, 0.3483, 0.4593], ["O", 0.34, 0.4553, 0.5526], ["O", 0.8638, 0.8823, 0.4335], ["Al", 0.4471, 0.8124, 0.5641], ["O", 0.7127, 0.219, 0.5314], ["O", 0.7334, 0.5316, 0.9582], ["O", 0.8629, 0.9634, 0.7737], ["Ta", 0.1249, 0.1266, 0.5023], ["O", 0.8838, 0.636, 0.8576], ["O", 0.989, 0.8409, 0.5845], ["O", 0.5569, 0.4217, 0.7504], ["Al", 0.6281, 0.3903, 0.8659], ["O", 0.5562, 0.3069, 0.5968], ["Ta", 0.0931, 0.8781, 0.8921], ["Al", 0.3709, 0.9778, 0.8722], ["O", 0.9794, 0.2221, 0.506], ["Ta", 0.2552, 0.1877, 0.9333], ["Al", 0.8581, 0.066, 0.9157], ["O", 0.9792, 0.9723, 0.6465], ["Al", 0.7472, 0.071, 0.7777], ["Al", 0.2834, 0.1343, 0.6401], ["O", 0.2582, 0.8809, 0.8906], ["O", 0.6395, 0.2579, 0.6818], ["O", 0.7509, 0.0103, 0.8819], ["O", 0.1037, 0.2343, 0.9611], ["O", 0.4774, 0.4906, 0.6624], ["O", 0.5306, 0.8636, 0.6059], ["O", 0.5109, 0.6554, 0.9606], ["O", 0.6141, 0.2434, 0.8817], ["Al", 0.9095, 0.8409, 0.632], ["O", 0.1528, 0.3528, 0.6643], ["O", 0.2694, 0.2602, 0.602], ["O", 0.2143, 0.1362, 0.692], ["O", 0.1319, 0.1084, 0.6172], ["Al", 0.6571, 0.9583, 0.6186], ["O", 0.0023, 0.0026, 0.9116], ["O", 0.642, 0.5528, 0.884], ["Al", 0.9045, 0.3834, 0.6234], ["Ta", 0.0227, 0.3827, 0.5248], ["O", 0.5427, 0.8529, 0.7707], ["O", 0.759, 0.0586, 0.6549], ["O", 0.673, 0.7877, 0.8463], ["O", 0.3163, 0.3465, 0.7318], ["Ta", 0.0204, 0.9218, 0.7839], ["Ta", 0.9976, 0.2272, 0.7928], ["O", 0.516, 0.7265, 0.5268], ["O", 0.8862, 0.3651, 0.9844], ["O", 0.3783, 0.8663, 0.9845], ["Al", 0.623, 0.099, 0.8664], ["O", 0.291, 0.1094, 0.8866], ["Ta", 0.4214, 0.361, 0.7743], ["O", 0.2788, 0.0911, 0.4838], ["O", 0.3834, 0.9416, 0.5478], ["O", 0.1771, 0.5666, 0.6153], ["Al", 0.7357, 0.6362, 0.848], ["O", 0.774, 0.0471, 0.9595], ["O", 0.7586, 0.6971, 0.5398], ["Al", 0.4439, 0.7861, 0.7339], ["Ta", 0.2338, 0.5013, 0.9087], ["O", 0.3218, 0.4635, 0.8039], ["O", 0.0317, 0.7476, 0.9209], ["O", 0.0213, 0.3339, 0.8369], ["Al", 0.0909, 0.6776, 0.5064], ["O", 0.6512, 0.064, 0.5779], ["Ta", 0.6357, 0.6334, 0.5073], ["Al", 0.5742, 0.7454, 0.8075], ["Al", 0.7891, 0.0845, 0.5498], ["O", 0.7647, 0.5403, 0.7183], ["O", 0.1292, 0.1785, 0.434], ["O", 0.0952, 0.5399, 0.5332], ["O", 0.8271, 0.9524, 0.5222], ["O", 0.0284, 0.005, 0.4675], ["O", 0.4386, 0.1905, 0.5372], ["O", 0.3885, 0.9821, 0.8197], ["O", 0.8944, 0.7206, 0.6632], ["O", 0.0204, 0.4338, 0.4671], ["O", 0.0491, 0.8619, 0.8391], ["Al", 0.519, 0.6367, 0.6747], ["O", 0.6924, 0.7773, 0.9261], ["Al", 0.1173, 0.5062, 0.6588], ["O", 0.3822, 0.962, 0.7323], ["O", 0.1769, 0.8368, 0.6902], ["O", 0.9673, 0.7729, 0.5072], ["O", 0.0329, 0.7616, 0.764], ["O", 0.3549, 0.3651, 0.4397], ["O", 0.5211, 0.416, 0.8295], ["Al", 0.853, 0.8152, 0.5544], ["O", 0.3618, 0.3899, 0.9936], ["O", 0.6293, 0.0635, 0.8138], ["O", 0.9476, 0.2477, 0.6456], ["Al", 0.4019, 0.0448, 0.5116], ["O", 0.1874, 0.2803, 0.5247], ["O", 0.1449, 0.5927, 0.874], ["O", 0.5267, 0.9771, 0.8859], ["O", 0.6771, 0.6203, 0.7973], ["O", 0.9842, 0.4784, 0.9138], ["O", 0.1195, 0.6521, 0.4506], ["O", 0.6381, 0.0687, 0.7393], ["O", 0.1324, 0.9763, 0.7484], ["O", 0.7637, 0.4464, 0.6298], ["O", 0.216, 0.5487, 0.964], ["Al", 0.42, 0.5375, 0.8376], ["O", 0.0796, 0.2727, 0.7479], ["O", 0.2296, 0.0365, 0.9623], ["Ta", 0.4788, 0.0269, 0.776], ["Al", 0.6423, 0.5524, 0.7507], ["Ta", 0.2619, 0.5955, 0.5684], ["Al", 0.6595, 0.8779, 0.8893], ["Al", 0.1923, 0.28, 0.7098], ["O", 0.7773, 0.8649, 0.6027], ["O", 0.8903, 0.8681, 0.9928], ["Al", 0.9181, 0.9004, 0.4824], ["O", 0.6401, 0.4727, 0.5224], ["O", 0.4965, 0.9864, 0.4738], ["O", 0.4499, 0.6813, 0.8263], ["O", 0.4106, 0.2105, 0.9524], ["O", 0.1085, 0.0231, 0.5435], ["Ta", 0.7988, 0.581, 0.6655], ["O", 0.0468, 0.0849, 0.8125], ["Al", 0.6448, 0.1026, 0.6877], ["O", 0.315, 0.9825, 0.6508], ["O", 0.8675, 0.4218, 0.5344], ["O", 0.4101, 0.2196, 0.6593], ["O", 0.7092, 0.7018, 0.46], ["Al", 0.0434, 0.9968, 0.5921], ["O", 0.0253, 0.3579, 0.586], ["O", 0.9631, 0.5, 0.653], ["O", 0.9058, 0.0919, 0.5846], ["O", 0.3074, 0.7324, 0.7533], ["Al", 0.4443, 0.8997, 0.6485], ["O", 0.3818, 0.5269, 0.8899], ["O", 0.1507, 0.5772, 0.7039], ["Al", 0.2381, 0.983, 0.7033], ["O", 0.89, 0.2162, 0.9058], ["Al", 0.8969, 0.1037, 0.6389], ["O", 0.6571, 0.6581, 0.6525], ["Al", 0.7424, 0.3625, 0.511], ["Al", 0.6406, 0.6325, 0.9319], ["Ta", 0.9195, 0.3585, 0.8815], ["O", 0.4378, 0.1903, 0.7802], ["Al", 0.3226, 0.2994, 0.5542], ["O", 0.3722, 0.6973, 0.5907], ["Al", 0.9962, 0.6211, 0.8904], ["O", 0.5584, 0.998, 0.6621], ["Ta", 0.5238, 0.3326, 0.6509], ["O", 0.4356, 0.7728, 0.6793], ["O", 0.7838, 0.397, 0.8546], ["Al", 0.1095, 0.2648, 0.6194], ["O", 0.2204, 0.3373, 0.9039], ["O", 0.6376, 0.143, 0.4373], ["O", 0.5174, 0.5631, 0.4624], ["O", 0.5382, 0.6515, 0.7288]]}, "structure_after_r2scan": {"lattice_angstrom": [[11.229, 0.0, 0.0], [0.0, 11.229, 0.0], [0.0, 0.0, 33.192]], "sites_fractional": [["Ge", 0.0383, 0.0364, 0.4158], ["Ge", 0.2509, 0.2553, 0.4135], ["Ge", 0.0301, 0.5122, 0.4258], ["Ge", 0.2445, 0.749, 0.4398], ["Ge", 0.5287, 0.0202, 0.4264], ["Ge", 0.7219, 0.2521, 0.42], ["Ge", 0.4534, 0.4711, 0.425], ["Ge", 0.757, 0.7561, 0.4181], ["Ge", 0.3786, 0.1132, 0.3806], ["Ge", 0.351, 0.6346, 0.3821], ["Ge", 0.8703, 0.1325, 0.3808], ["Ge", 0.8787, 0.6161, 0.3819], ["Si", 0.1299, 0.3875, 0.376], ["Si", 0.14, 0.8686, 0.3809], ["Si", 0.6084, 0.3823, 0.3775], ["Si", 0.6228, 0.8776, 0.3803], ["Si", 0.2501, 0.9954, 0.3386], ["Si", 0.2534, 0.5042, 0.3367], ["Si", 0.749, 0.9998, 0.3397], ["Si", 0.7471, 0.4984, 0.3396], ["Ge", 1.0, 0.2556, 0.3388], ["Ge", 0.0025, 0.7513, 0.3404], ["Ge", 0.4966, 0.247, 0.338], ["Ge", 0.4959, 0.7488, 0.3408], ["Ge", 0.1264, 0.1236, 0.296], ["Ge", 0.3736, 0.3764, 0.296], ["Ge", 0.1264, 0.6236, 0.296], ["Ge", 0.3736, 0.8764, 0.296], ["Ge", 0.6264, 0.1236, 0.296], ["Ge", 0.8736, 0.3764, 0.296], ["Ge", 0.6264, 0.6236, 0.296], ["Ge", 0.8736, 0.8764, 0.296], ["Ge", 0.0014, 0.9986, 0.2528], ["Ge", 0.2486, 0.2514, 0.2528], ["Ge", 0.0014, 0.4986, 0.2528], ["Ge", 0.2486, 0.7514, 0.2528], ["Ge", 0.5014, 0.9986, 0.2528], ["Ge", 0.7486, 0.2514, 0.2528], ["Ge", 0.5014, 0.4986, 0.2528], ["Ge", 0.7486, 0.7514, 0.2528], ["Ge", 0.3736, 0.1236, 0.2105], ["Ge", 0.3736, 0.6236, 0.2105], ["Ge", 0.8736, 0.1236, 0.2105], ["Ge", 0.8736, 0.6236, 0.2105], ["Si", 0.1264, 0.3764, 0.2105], ["Si", 0.1264, 0.8764, 0.2105], ["Si", 0.6264, 0.3764, 0.2105], ["Si", 0.6264, 0.8764, 0.2105], ["Si", 0.2486, 0.9986, 0.1692], ["Si", 0.2486, 0.4986, 0.1692], ["Si", 0.7486, 0.9986, 0.1692], ["Si", 0.7486, 0.4986, 0.1692], ["Ge", 0.0014, 0.2514, 0.1691], ["Ge", 0.0014, 0.7514, 0.1691], ["Ge", 0.5014, 0.2514, 0.1691], ["Ge", 0.5014, 0.7514, 0.1691], ["Ge", 0.1264, 0.1236, 0.1269], ["Ge", 0.3736, 0.3764, 0.1269], ["Ge", 0.1264, 0.6236, 0.1269], ["Ge", 0.3736, 0.8764, 0.1269], ["Ge", 0.6264, 0.1236, 0.1269], ["Ge", 0.8736, 0.3764, 0.1269], ["Ge", 0.6264, 0.6236, 0.1269], ["Ge", 0.8736, 0.8764, 0.1269], ["Ge", 0.0071, 0.9968, 0.0828], ["Ge", 0.2494, 0.2465, 0.0844], ["Ge", 0.0018, 0.4994, 0.0861], ["Ge", 0.2449, 0.7534, 0.0859], ["Ge", 0.5075, 0.9948, 0.0833], ["Ge", 0.7471, 0.2524, 0.0815], ["Ge", 0.5066, 0.4953, 0.082], ["Ge", 0.7476, 0.7494, 0.082], ["Ge", 0.3693, 0.109, 0.0429], ["Ge", 0.3701, 0.6281, 0.0471], ["Ge", 0.8783, 0.1233, 0.0423], ["Ge", 0.8732, 0.6109, 0.0422], ["Si", 0.1267, 0.3797, 0.0457], ["Si", 0.1317, 0.87, 0.0392], ["Si", 0.6313, 0.3758, 0.0335], ["Si", 0.6302, 0.8775, 0.0375], ["Si", 0.2826, 0.9593, 0.9994], ["Si", 0.2652, 0.4893, 0.0083], ["Si", 0.7853, 0.9794, 0.0005], ["Si", 0.7912, 0.4722, 0.9945], ["Ge", 0.9984, 0.266, 0.0032], ["Ge", 0.9826, 0.7548, 0.0016], ["Ge", 0.4572, 0.2647, 0.0009], ["Ge", 0.486, 0.7501, 0.0031], ["Ta", 0.1469, 0.7131, 0.7241], ["O", 0.8189, 0.1935, 0.7785], ["O", 0.2181, 0.6981, 0.5249], ["Al", 0.5718, 0.18, 0.5606], ["O", 0.7602, 0.34, 0.46], ["O", 0.3328, 0.4411, 0.5517], ["O", 0.8553, 0.8677, 0.4348], ["Al", 0.4382, 0.7985, 0.5629], ["O", 0.7039, 0.2008, 0.5301], ["O", 0.7698, 0.5518, 0.9537], ["O", 0.8458, 0.9552, 0.7723], ["Ta", 0.116, 0.1128, 0.5027], ["O", 0.849, 0.6519, 0.8733], ["O", 0.9812, 0.8256, 0.5854], ["O", 0.5467, 0.4121, 0.7546], ["Al", 0.6097, 0.3853, 0.868], ["O", 0.5638, 0.2943, 0.5948], ["Ta", 0.0835, 0.8264, 0.8854], ["Al", 0.3493, 0.9771, 0.8711], ["O", 0.9694, 0.2077, 0.5054], ["Ta", 0.2398, 0.1845, 0.933], ["Al", 0.8536, 0.0376, 0.9118], ["O", 0.9684, 0.9576, 0.6471], ["Al", 0.7292, 0.062, 0.7765], ["Al", 0.2807, 0.1259, 0.6381], ["O", 0.2388, 0.8736, 0.8894], ["O", 0.6338, 0.2404, 0.6832], ["O", 0.7297, 0.0005, 0.8816], ["O", 0.0891, 0.2193, 0.9625], ["O", 0.4767, 0.4759, 0.663], ["O", 0.5217, 0.8466, 0.6049], ["O", 0.5222, 0.634, 0.9695], ["O", 0.5997, 0.2369, 0.8821], ["Al", 0.9009, 0.8246, 0.6329], ["O", 0.1386, 0.3426, 0.6619], ["O", 0.2569, 0.2464, 0.6006], ["O", 0.2153, 0.1307, 0.6902], ["O", 0.1223, 0.0936, 0.618], ["Al", 0.6479, 0.9404, 0.6184], ["O", 0.978, 0.9405, 0.9061], ["O", 0.6229, 0.5454, 0.8882], ["Al", 0.8868, 0.3656, 0.6236], ["Ta", 0.0099, 0.368, 0.5248], ["O", 0.5239, 0.8415, 0.7711], ["O", 0.7471, 0.0406, 0.6546], ["O", 0.6397, 0.78, 0.8484], ["O", 0.308, 0.3401, 0.7283], ["Ta", 0.0065, 0.9165, 0.7792], ["Ta", 0.9791, 0.2213, 0.7877], ["O", 0.5118, 0.7159, 0.526], ["O", 0.8852, 0.3673, 0.9823], ["O", 0.3785, 0.8604, 0.9842], ["Al", 0.6062, 0.0936, 0.8658], ["O", 0.2732, 0.1092, 0.8853], ["Ta", 0.4043, 0.35, 0.7728], ["O", 0.2699, 0.0786, 0.4839], ["O", 0.3727, 0.9271, 0.5471], ["O", 0.1659, 0.5546, 0.6127], ["Al", 0.7107, 0.6354, 0.8521], ["O", 0.7794, 0.0451, 0.9581], ["O", 0.7533, 0.6804, 0.5402], ["Al", 0.4277, 0.7747, 0.7332], ["Ta", 0.1791, 0.5047, 0.9106], ["O", 0.2981, 0.4462, 0.8019], ["O", 0.9914, 0.7153, 0.9498], ["O", 0.9993, 0.33, 0.832], ["Al", 0.0798, 0.6597, 0.506], ["O", 0.6418, 0.0468, 0.5775], ["Ta", 0.6305, 0.6189, 0.5077], ["Al", 0.5512, 0.7327, 0.8076], ["Al", 0.7796, 0.068, 0.5496], ["O", 0.756, 0.5306, 0.7213], ["O", 0.1221, 0.1686, 0.4343], ["O", 0.084, 0.5246, 0.5337], ["O", 0.8195, 0.9361, 0.5226], ["O", 0.0211, 0.9918, 0.4676], ["O", 0.4285, 0.1765, 0.5376], ["O", 0.3707, 0.9743, 0.8191], ["O", 0.8872, 0.7061, 0.6654], ["O", 0.0062, 0.4225, 0.4673], ["O", 0.0569, 0.8508, 0.8319], ["Al", 0.511, 0.6228, 0.6758], ["O", 0.6653, 0.7811, 0.9286], ["Al", 0.1021, 0.495, 0.6552], ["O", 0.3661, 0.9492, 0.7313], ["O", 0.1666, 0.828, 0.6866], ["O", 0.9599, 0.7584, 0.5077], ["O", 0.0167, 0.7571, 0.7586], ["O", 0.3493, 0.3549, 0.4406], ["O", 0.4957, 0.4097, 0.8341], ["Al", 0.8464, 0.7997, 0.5549], ["O", 0.3691, 0.3957, 0.9985], ["O", 0.6125, 0.0567, 0.8133], ["O", 0.9332, 0.232, 0.6461], ["Al", 0.3928, 0.0316, 0.5115], ["O", 0.1763, 0.2684, 0.5244], ["O", 0.0903, 0.6498, 0.889], ["O", 0.504, 0.977, 0.8861], ["O", 0.6634, 0.6113, 0.8007], ["O", 0.9889, 0.4646, 0.9115], ["O", 0.1116, 0.6371, 0.4507], ["O", 0.6192, 0.053, 0.7388], ["O", 0.114, 0.9734, 0.7429], ["O", 0.7443, 0.4246, 0.6355], ["O", 0.2089, 0.5373, 0.965], ["Al", 0.3877, 0.5254, 0.8365], ["O", 0.0669, 0.2652, 0.744], ["O", 0.2311, 0.0324, 0.9616], ["Ta", 0.4617, 0.016, 0.7747], ["Al", 0.6312, 0.543, 0.753], ["Ta", 0.2535, 0.5812, 0.5663], ["Al", 0.6321, 0.8751, 0.8901], ["Al", 0.1826, 0.273, 0.7071], ["O", 0.7689, 0.8464, 0.6033], ["O", 0.8746, 0.8685, 0.9985], ["Al", 0.9117, 0.886, 0.4829], ["O", 0.6291, 0.458, 0.5225], ["O", 0.4918, 0.9777, 0.4743], ["O", 0.4265, 0.6658, 0.824], ["O", 0.3915, 0.2196, 0.9523], ["O", 0.0999, 0.0104, 0.5442], ["Ta", 0.7887, 0.5672, 0.6679], ["O", 0.0283, 0.0803, 0.8082], ["Al", 0.6316, 0.0851, 0.6869], ["O", 0.3085, 0.9725, 0.649], ["O", 0.8547, 0.4048, 0.5361], ["O", 0.4132, 0.2106, 0.6537], ["O", 0.7047, 0.6768, 0.4592], ["Al", 0.0348, 0.9822, 0.5929], ["O", 0.0099, 0.3399, 0.5858], ["O", 0.9476, 0.4879, 0.6497], ["O", 0.8951, 0.0754, 0.5848], ["O", 0.2894, 0.7192, 0.7508], ["Al", 0.4334, 0.883, 0.647], ["O", 0.3139, 0.5385, 0.884], ["O", 0.1335, 0.5661, 0.7003], ["Al", 0.2269, 0.9746, 0.6998], ["O", 0.8984, 0.1858, 0.8983], ["Al", 0.8847, 0.0876, 0.639], ["O", 0.6502, 0.6473, 0.6545], ["Al", 0.7311, 0.3471, 0.5115], ["Al", 0.6384, 0.6309, 0.9347], ["Ta", 0.9147, 0.3382, 0.8802], ["O", 0.4187, 0.1795, 0.7787], ["Al", 0.3121, 0.2861, 0.5535], ["O", 0.362, 0.6838, 0.5893], ["Al", 0.9322, 0.6154, 0.914], ["O", 0.548, 0.9778, 0.6621], ["Ta", 0.5314, 0.3219, 0.6489], ["O", 0.4248, 0.7575, 0.6788], ["O", 0.7723, 0.3889, 0.8621], ["Al", 0.0968, 0.2489, 0.6186], ["O", 0.1928, 0.3394, 0.9064], ["O", 0.6294, 0.137, 0.4374], ["O", 0.5014, 0.5519, 0.4645], ["O", 0.5269, 0.6404, 0.7302]]}, "definitions": "The barrier for holes is the channel's valence edge less the insulator's, and that for electrons is the insulator's conduction edge less the channel's. By our own rule, the glass's valence edge passes over one filled level for every 20 anions, which in oxides usually puts it 0.2 to 0.7 eV under the highest, and with nitrogen can put it further. Its conduction edge passes over up to as many empty levels that are spread over fewer than ten atoms.", "run_times": ["r²SCAN and HSE06 on the channel's crystal in our DFT code (8 atoms): 227 s on 16 vCPUs (AMD EPYC).", "melt, quench and vibrations of the glass with PET-MAD, 6 runs (112 atoms): 2,034 to 2,178 s each on 4 vCPUs (AMD EPYC).", "r²SCAN relaxation of the glass in our DFT code, 6 runs (112 atoms): 104 to 454 s each on 16 vCPUs (AMD EPYC, Intel Xeon).", "levels of the glass in our DFT code, once with HSE06 and twice with dielectric-dependent PBE0, 6 runs (112 atoms): 170 to 621 s each on 16 vCPUs (AMD EPYC, Intel Xeon).", "melt and quench of the insulator on the channel with PET-MAD, 10 runs (244 atoms): 523 to 1,383 s each on 16 vCPUs (Intel Xeon).", "r²SCAN relaxation of the stack in our DFT code, 10 runs (244 atoms): 176 to 555 s each on 16 vCPUs (AMD EPYC, Intel Xeon)."]}